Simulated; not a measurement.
{"formula": "PrAu3Al7", "space_group": "R-3c", "property": "optical response and colour of a metal", "method": {"name": "r²SCAN", "program": "our DFT code", "known_error": "In our tests on 21 metals, its reflectance near 633 nm missed the measured one by 4 percentage points in the median, but by 19 to 28 in copper, TiN and AuAl₂, and in an earlier test by 38 in VN."}, "notes": ["The spectrum is that of independent particles, without local fields or spin–orbit coupling. The free electrons' damping isn't calculated, but taken as 0.1 eV. The transitions between bands are smeared by 0.1 eV, and their lifetimes, which would smooth peaks and dips, are left out.", "A reflectance is a flat surface's at normal incidence, and the colour is that of its mirror reflection in daylight. They and ε are means over polarisations. The film is free-standing and has that mean ε, and the sunlight is AM1.5G. The sphere is far smaller than the wavelength, and a value for a range is a mean over photon energy.", "r²SCAN puts the filled d bands of Au too high, so any transitions from them begin too low, in a true metal by some tenths of an eV. The 4f electrons of Pr are held in the core, so every transition from or to them is missing.", "The lowest plasmon is taken as the first energy at which ε₁ rises through zero with an ε₂ under 2, or under 5 if that zero is sharp. The strongest peak of energy loss can lie far higher. Over 8 eV ε₁ often grazes zero, so the plasmon can be many eV wide, and another zero could have counted. Its energy hasn't been tested against measurement.", "The remaining notes are on the crystal's structure and ground state.", "Pr is calculated as trivalent, with its 4f electrons held in the core, so their moment and levels are left out. Its PAW file is pslibrary's, regenerated with an added f projector that was set by agreement with VASP.", "The ground state's values with spin–orbit coupling are our DFT code's without it, plus the changes that VASP finds in r²SCAN, since our DFT code can't add it with our PAW files that hold 4f electrons in the core."], "structure": {"cell": {"a": 8.126, "c": 21.129}, "sites": [["Pr", "6b", 0, 0, 0], ["Au", "18e", 0.3218, 0, 0.25], ["Al", "6a", 0, 0, 0.25], ["Al", "36f", 0.0098, 0.2038, 0.1371]], "relaxed_in": "r²SCAN", "starting_structure": "a measured one from the Crystallography Open Database"}, "values": {"unscreened_plasma_energy_of_free_electrons_eV": 3.61, "least_unscreened_plasma_energy_over_polarisations_eV": 2.33, "polarisation_of_plasmon_and_onset": "across c", "lowest_plasmon_eV": 15.01, "interband_onset_eV": null, "reflectance_percent": {"450 nm": 56, "550 nm": 59, "633 nm": 59, "650 nm": 59}, "permittivity_at_633_nm": {"ε1": 5.3, "ε2": 32}, "interband_ε2": {"0.5 eV": 22, "0.75 eV": 19, "1 eV": 29, "1.25 eV": 32, "1.5 eV": 30, "2 eV": 31, "3 eV": 22, "5 eV": 6.9}, "colour_CIELAB": {"L*": 81, "a*": 0, "b*": 2, "C*": 2}, "sunlight_absorbed_by_an_opaque_piece_percent": 42, "daylight_through_a_10_nm_film_percent": 15, "width_of_hyperbolic_range_eV": 0.0, "absorption_of_a_small_sphere_in_water_um2_per_um3": {"400 to 700 nm": 10, "700 to 1350 nm": 3.3}, "mean_interband_ε2_from_800_to_2500_nm": 26}, "ground_state": {"method": "r²SCAN", "program": "our DFT code", "energy_above_hull_meV_per_atom": 19, "magnetic_order_without_4f_moments": "none"}, "notes_on_the_results": {"notes": ["The free electrons' plasma energy is 3.61 eV (4.1 across c and 2.3 along c). The plasmon is given for light polarised across c, where the crystal conducts best. That polarisation's ε₁ first rises through zero at 0.73 eV, but with an ε₂ of 26 that is too damped to count as a plasmon. The lowest zero that is sharp, or has little loss, is the plasmon at 15.01 eV.", "Up to 8 eV, the mean ε₂ of the transitions between bands has a local peak of 34 at 1.8 eV. For light polarised across c, the ε₂ of the transitions between bands is already over 1 at 0.3 eV, the lowest energy that is looked at, so no onset is given. A clear window, in which it stays under 1 just above the plasmon, is looked for only where the plasmon lies under 5 eV.", "At 633 nm, depending on the polarisation, it reflects 60% across c and 55% along c, a contrast of 5 points.", "The absorption of a small sphere of it in water has no strong, clear peak between 0.5 and 5 eV, but rises to 62 μm² per μm³ by 5 eV. The sphere's plasmon needs ε₁ near −3.5 and a small ε₂.", "From 2.07 eV to 2.96 eV, ε₁ is negative for one polarisation and positive for another, and that is the widest of several such stretches. But to count as hyperbolic it has to be larger in size than ε₂ in both, and no such range is 0.05 eV wide. Within that stretch it comes nearest at 2.48 eV, where ε is −4.2 + 23i across c and 6.1 + 27i along c."]}, "run_times": {"this_property": ["Our DFT code, r²SCAN single point with independent-particle optics (22 atoms, 162 k-points, 127 empty bands): 44 min on 16 vCPUs (AMD EPYC)."]}}